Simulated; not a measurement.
{"formula": "BaSrNF", "space_group": "R3m", "property": "surface energy and band edges", "of": {"face": "(0 1 -1 5)", "terminations": ["F, with SrN at 0.17 Å beneath it as cut", "Ba, with SrN at 0.14 Å beneath it as cut"]}, "method": {"name": "r²SCAN on a slab", "program": "dft"}, "notes": ["The cut breaks 6.1 Ba–F (3.09 Å), 3.1 Ba–N (2.65 Å), 3.1 Sr–F (2.68 Å) and 3.1 Sr–N (2.62 Å) bonds per nm², for the two new faces together.", "The slab's two sides differ, so its energy and stress are their means, and any pair of numbers is in the order of the terminations.", "The slab is bare and stoichiometric. A learned potential (PET-OMat) chose its cut.", "The remaining notes are on the crystal's structure and ground state.", "The gap in r²SCAN is typically 20 to 30% too narrow, by our tests."], "caution": "Some of these results are doubtful; see the notes after them.", "values": {"mean_surface_energy_J_per_m2": null, "ionisation_energy_eV": null, "electron_affinity_eV": null}, "structure": {"cell": {"a": 3.795, "c": 19.904}, "sites": [["Ba", "3a", 0, 0, 0], ["Sr", "3a", 0, 0, 0.1864], ["N", "3a", 0, 0, 0.5921], ["F", "3a", 0, 0, 0.776]], "relaxed_in": "r²SCAN", "starting_structure": "a calculated one from the Alexandria database", "slab": {"atoms": 32, "thickness_A": 20.3, "surface_cell": {"a": 3.79, "b": 8.81, "gamma": 77.6}}}, "ground_state": {"method": "r²SCAN", "program": "dft", "energy_above_hull_meV_per_atom": 16, "magnetic_order": "none"}, "notes_on_the_results": {"notes": ["As cut, the slab has an electric field inside, from a polar cut or from charge that passes between its sides, and it wasn't relaxed. Another termination of this face needn't have one. Such a field tilts a slab's levels, and makes its energy depend on its thickness. So its figures are unreliable, and none is given as a value."], "on_the_method": {"known_error": "None applies, since it gives no value."}}, "run_times": {"this_property": ["The learned potential PET-OMat, first guess at the structure, which DFT may not use (4 atoms): 13 s on 4 vCPUs (AMD EPYC).", "The learned potential PET-OMat, screening and relaxations of candidate slabs, 6 runs (at most 128 atoms): from 26 s (1 face) to 2.3 min (13 faces) on 16 vCPUs (AMD EPYC), summing to 5.3 min.", "r²SCAN single point, 19 runs: from 11 s (24 atoms, 24 k-points, cell with vacuum) to 4.1 min (80 atoms, 40 k-points, cell with vacuum) on 16 vCPUs (AMD EPYC), summing to 20 min.", "r²SCAN single point, 15 runs: from 6 s (4 atoms, 144 k-points) to 98 s (4 atoms, 2,400 k-points) on 4 vCPUs (AMD EPYC), summing to 6.9 min.", "r²SCAN relaxation in a fixed cell, 2 runs (cell with vacuum): 20 s (28 atoms, 9 k-points, 5 steps) and 66 s (40 atoms, 16 k-points, 8 steps) on 16 vCPUs (AMD EPYC).", "r²SCAN single point with band energies (40 atoms, 25 k-points, bands at 20 k-points, cell with vacuum): 64 s on 16 vCPUs (AMD EPYC).", "r²SCAN single point with band energies (4 atoms, 108 k-points, bands at 1 k-point): 5 s on 4 vCPUs (AMD EPYC).", "HSE06 single point with band energies (4 atoms, 108 k-points, bands at 2 k-points): 11 s on 16 vCPUs (AMD EPYC).", "HSE06 single point (28 atoms, 9 k-points, cell with vacuum): 43 s on 16 vCPUs (AMD EPYC).", "Together these used 8.2 vCPU-hours.", "These runs were for 9 cuts of its faces together."]}}